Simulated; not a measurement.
{"formula": "C4H7KO6", "space_group": "Cc", "property": "band gap", "method": {"name": "HSE06, without phonons or spin–orbit coupling, but for the values that name the coupling", "program": "dft"}, "notes": ["Coordinates of k are in the reciprocal axes of the conventional cell."], "structure": {"cell": {"a": 10.377, "b": 10.303, "c": 7.541, "beta": 121.08}, "sites": [["K", "4a", 0.0027, 0.0634, 0.0018], ["H", "4a", 0.0326, 0.3095, 0.6596], ["H", "4a", 0.157, 0.4378, 0.6864], ["H", "4a", 0.1744, 0.3237, 0.2513], ["H", "4a", 0.2821, 0.0542, 0.7719], ["H", "4a", 0.3632, 0.2801, 0.7964], ["H", "4a", 0.3126, 0.104, 0.0829], ["H", "4a", 0.4237, 0.121, 0.325], ["C", "4a", 0.1488, 0.3436, 0.7464], ["C", "4a", 0.1865, 0.2313, 0.4896], ["C", "4a", 0.2026, 0.3565, 0.9753], ["C", "4a", 0.247, 0.2445, 0.7201], ["O", "4a", 0.1038, 0.142, 0.3868], ["O", "4a", 0.1055, 0.3313, 0.0279], ["O", "4a", 0.2263, 0.3273, 0.4145], ["O", "4a", 0.2367, 0.127, 0.8086], ["O", "4a", 0.3285, 0.082, 0.2189], ["O", "4a", 0.3352, 0.388, 0.0974]], "relaxed_in": "r²SCAN+rVV10", "starting_structure": "a measured one from the Crystallography Open Database"}, "values": {"band_gap_eV": 6.36, "gap_type": "indirect", "valence_top_at": "zone-boundary point k = (0.5, 0.5, −0.5)", "conduction_bottom_at": "Γ", "least_direct_gap_eV": 6.45, "least_direct_gap_at": "Γ", "band_gap_with_spin_orbit_eV": 6.36}, "ground_state": {"method": "r²SCAN+rVV10", "program": "dft", "energy_above_hull_meV_per_atom": 103, "band_gap_eV": 5.04, "magnetic_order": "none"}, "notes_on_the_results": {"notes": ["Spin–orbit coupling doesn't change the gap in r²SCAN on this structure, and so is taken not to change HSE06's."], "on_the_method": {"known_error": "In our tests on 19 crystals other than halides to which it gave over 6 eV, HSE06 missed the measured gap, mostly an edge of absorption, by 0.65 eV on average, and was usually too narrow."}}, "run_times": {"this_property": ["HSE06 single point with band energies (36 atoms, 18 k-points, bands at 5 k-points): 36 s on 16 vCPUs (AMD EPYC).", "r²SCAN single point (36 atoms, 32 k-points): 19 s on 4 vCPUs (AMD EPYC).", "r²SCAN single point (36 atoms, 100 k-points): 20 s on 16 vCPUs (AMD EPYC).", "r²SCAN single point with band energies, 2 runs (36 atoms, 32 k-points): 10 s (bands at 16 k-points) and 19 s (bands at 74 k-points) on 16 vCPUs (AMD EPYC).", "r²SCAN+SOC single point with band energies (36 atoms, 32 k-points, with a search for the band edges over many further k-points): 75 s on 16 vCPUs (AMD EPYC).", "Together these used 44 vCPU-minutes.", "Of these, the runs added for a study of the band edges with spin–orbit coupling (methods run: r²SCAN, r²SCAN+SOC) used 34 vCPU-minutes.", "A calculation may also rest on runs that weren't added for it."]}}